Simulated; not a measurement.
{"formula": "LaGaO3", "space_group": "Pnma", "property": "the electronic and static permittivities, Born charges and optical vibrations at Γ", "method": {"name": "the dielectric response, starting from the crystal as relaxed in revPBE+D3", "program": "our DFT code", "run_in": "revPBE+D3", "as_run": ["Our DFT code calculated the response to a field and the vibrations at Γ by perturbation theory in revPBE+D3, for the relaxed crystal."], "by_quantity": ["birefringence: revPBE+D3, of the electrons alone, at long wavelengths; in size", "refractive index: revPBE+D3, of the electrons alone, at long wavelengths"], "in_general": "Perturbation theory gives the electronic permittivity and, except in most magnets, the Born charges. Where it can't take the ground state's functional, another stands in. Harmonic vibrations give the ions' part. Against measurements, r²SCAN's electronic permittivity was typically 5% off (HSE06's 2%), at worst 31% high or 66% low, and the top frequency 3%. Across 120 crystals, r²SCAN's static permittivity was typically 4% off below 20, and 21% above. Our DFT code gives the electrons' response and force constants. A repeat uses VASP. Our own scripts take slopes where runs give only forces or Berry phases, impose symmetry and sum rules, find the modes, and apply Gonze and Lee's formulas."}, "notes": ["Our DFT code calculated the response to a field and the vibrations at Γ by perturbation theory in revPBE+D3, for the relaxed crystal."], "values": {"electronic_permittivity": 5.01, "static_permittivity": 27.2, "refractive_index": 2.238, "birefringence": 0.032, "lowest_optical_vibration_at_Γ_in_cm⁻¹": 80, "highest_vibration_at_Γ_without_the_longitudinal_shift_in_cm⁻¹": 672, "highest_vibration_at_Γ_with_the_longitudinal_shift_in_cm⁻¹": 672}, "structure": {"cell": {"a": 5.538, "b": 7.823, "c": 5.532}, "sites": [["La", "4c", 0.03, 0.25, 0.4931], ["Ga", "4a", 0, 0, 0], ["O", "4c", -0.0128, 0.25, 0.9245], ["O", "8d", 0.2174, 0.5404, 0.7181]], "relaxed_in": "revPBE+D3", "starting_structure": "a measured one from the Crystallography Open Database"}, "notes_on_the_results": {"notes": ["Electronic permittivity ε∞, with the ions held: 4.97 along a, 4.96 along b and 5.10 along c, with a mean of 5.01. Well below the gap and above the vibrations, the mean gives a refractive index of 2.238, and the birefringence is 0.032.", "Born charges in e, as means over directions: La +4.31, Ga +3.38, O1 −2.57 (principal values −2.77, −2.75 and −2.20), O2 −2.56 (principal values −2.81, −2.51 and −2.36).", "Static permittivity, with the ions free and the cell held: 29.7 along a, 26.1 along b and 25.7 along c, with a mean of 27.2. Of the 22.1 that the ions add to the mean, 3.25 comes from the vibration at 153 cm⁻¹ (kinetic energy 44% La, 32% Ga and 23% O), 2.68 from that at 248 cm⁻¹ (52% O and 48% Ga) and 2.45 from that at 253 cm⁻¹ (67% O and 33% Ga). The lowest vibration that adds 0.1 or more is at 116 cm⁻¹ (76% La and 20% Ga), and adds 0.58. The polar vibrations' mean frequency, weighted by what each adds and taken over inverse squares, is 198 cm⁻¹.", "Optical vibrations at Γ, without the longitudinal shift, run from 80 to 672 cm⁻¹, and number 57. The lowest one's kinetic energy is 85% La and 15% O, and the highest one's 100% O. With the field that a long polar wave brings, the polar vibrations reach 629 cm⁻¹ at most, so the highest frequency is still the 672 of one that isn't polar."]}, "run_times": {"this_calculation": ["Our DFT code, revPBE+D3 DFPT Γ-point phonons, permittivity and Born charges with their ground state (20 atoms, 36 k-points, 144-point k-mesh for the field's response in a reduced basis): 1.8 min on 16 vCPUs (AMD EPYC)."]}}